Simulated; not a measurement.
{"series": "Loss of Et from AlEtₙCl₃₋ₙ as a radical, in the gas", "what_changes": "the number of Et ligands, n", "about": "These values are gathered from the members' own records, and the series may have further members that aren't given here. A pair of members is compared in the methods that have both. The methods disagree on it if two put it in opposite orders, each by more than any stated margin, and it's otherwise too close to tell if one is within that margin. Signs are counted likewise. A percentage is null where the mean size is within the margin. Agreement between methods doesn't show that they're right.", "quantities": [{"quantity": "the reaction's enthalpy at 298 K, in kJ/mol", "methods_and_checks": ["Single points, in Gaussian bases, on PBE0-D3(BJ) structures, with shared vibrational and spin–orbit terms. CCSD(T) is in a triple-zeta basis, with MP2's correction to quadruple zeta. A member may never have been made. The check that follows covers only the members that are marked as within it. On 36 measured main-group bond enthalpies (nearly all to H, halogens or alkyls, and none of them to Ga or In), ωB97M-V is off by a mean of 10 kJ/mol (3.1%), and passes the marks that were set beforehand."], "members": [{"member": "AlEtCl2", "ωB97M-V": 334.4, "PBE0-D3(BJ)": 310.8, "r²SCAN-D4": 296.3, "ωB97M(2)": 330.8, "CCSD(T)": 327.1}, {"member": "AlEt2Cl", "ωB97M-V": 328.7, "PBE0-D3(BJ)": 303.6, "r²SCAN-D4": 290.5, "ωB97M(2)": 326.7, "CCSD(T)": 321.6}, {"member": "AlEt3", "ωB97M-V": 328.9, "PBE0-D3(BJ)": 302.2, "r²SCAN-D4": 290.0, "ωB97M(2)": 325.6, "CCSD(T)": 320.1}], "agreement": {"margin": 4.0, "all methods": {"on_each_member's_sign": {"agree": 3, "disagree": 0}, "on_each_pair's_order": {"agree": 2, "disagree": 0, "too_close_to_tell": 1}}, "PBE0-D3(BJ) against ωB97M-V": {"on_each_member's_sign": {"agree": 3, "disagree": 0}, "on_each_pair's_order": {"agree": 2, "disagree": 0, "too_close_to_tell": 1}, "mean_difference": -25.1, "mean_absolute_difference_as_percent_of_the_mean_size": 7.6, "mean_absolute_difference_in_changes_between_members_as_percent_of_their_mean_size": null}, "r²SCAN-D4 against ωB97M-V": {"on_each_member's_sign": {"agree": 3, "disagree": 0}, "on_each_pair's_order": {"agree": 2, "disagree": 0, "too_close_to_tell": 1}, "mean_difference": -38.4, "mean_absolute_difference_as_percent_of_the_mean_size": 11.6, "mean_absolute_difference_in_changes_between_members_as_percent_of_their_mean_size": null}, "ωB97M(2) against ωB97M-V": {"on_each_member's_sign": {"agree": 3, "disagree": 0}, "on_each_pair's_order": {"agree": 2, "disagree": 0, "too_close_to_tell": 1}, "mean_difference": -2.97, "mean_absolute_difference_as_percent_of_the_mean_size": 0.9, "mean_absolute_difference_in_changes_between_members_as_percent_of_their_mean_size": null}, "CCSD(T) against ωB97M-V": {"on_each_member's_sign": {"agree": 3, "disagree": 0}, "on_each_pair's_order": {"agree": 2, "disagree": 0, "too_close_to_tell": 1}, "mean_difference": -7.73, "mean_absolute_difference_as_percent_of_the_mean_size": 2.3, "mean_absolute_difference_in_changes_between_members_as_percent_of_their_mean_size": null}}}, {"quantity": "the length of the bond that breaks, in Å", "methods_and_checks": ["Relaxed in PBE0-D3(BJ), in the DFT code. On 33 measured gas-phase bond lengths, PBE0-D3(BJ) is off by a mean of 0.009 Å (0.5%), and passes the marks that were set beforehand."], "members": [{"member": "AlEtCl2", "PBE0-D3(BJ)": 1.938}, {"member": "AlEt2Cl", "PBE0-D3(BJ)": 1.952}, {"member": "AlEt3", "PBE0-D3(BJ)": 1.967}]}]}